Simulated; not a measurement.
{"material": "amorphous As₄₅S₃₄Se₂₁", "nominal_atomic_percent": {"As": 45.0, "S": 34.0, "Se": 21.0}, "how_its_cells_were_made": "A learned potential (a NEP) cooled 6 melts of about 100 atoms (starting temperature 1200 K) at 0.7 K/ps, under 0.3 GPa, and another, PET-MAD, annealed them. VASP, in r²SCAN+rVV10 without spin, then relaxed each glass's atoms and volume at 0 K. The melts were cooled under a load, which was chosen to bring six trial glasses near their measured densities. So fast a quench leaves more disorder than a real glass has, and the composition may really crystallise or unmix.", "cell": "Number 5 of 6. One cell's values scatter about the glass's.", "atoms_in_the_cell": {"As": 44, "S": 33, "Se": 21}, "structure": {"method": "A learned potential's quench, last relaxed in r²SCAN+rVV10 by our DFT code.", "cubic_cell_side_angstrom": 13.827, "positions_angstrom": {"As": [[3.52, 4.78, 13.37], [10.57, 6.5, 7.48], [10.53, 5.16, 2.96], [12.94, 0.42, 1.01], [7.3, 8.72, 5.52], [12.8, 7.4, 9.9], [9.34, 1.75, 2.16], [7.72, 13.13, 10.03], [2.6, 1.16, 13.64], [4.66, 8.86, 7.79], [5.88, 10.26, 11.14], [0.71, 10.57, 4.36], [7.12, 6.6, 9.16], [0.18, 7.37, 5.64], [8.71, 11.56, 12.64], [2.01, 3.66, 2.41], [9.25, 12.0, 5.04], [1.88, 6.97, 11.51], [9.79, 0.68, 10.14], [7.52, 9.86, 0.28], [11.87, 9.65, 10.35], [5.96, 13.0, 5.08], [10.72, 8.1, 1.33], [4.84, 12.75, 8.82], [12.96, 10.42, 0.13], [3.36, 13.19, 2.79], [6.51, 3.23, 0.51], [10.3, 3.56, 8.94], [13.08, 13.13, 9.94], [4.09, 9.5, 1.74], [12.07, 10.73, 6.71], [3.29, 1.41, 6.13], [9.88, 12.35, 0.91], [4.94, 8.22, 4.6], [5.58, 11.3, 0.79], [1.11, 12.55, 5.98], [0.84, 4.08, 6.21], [0.33, 5.61, 2.34], [1.51, 11.33, 11.52], [0.26, 3.66, 9.69], [12.39, 1.61, 3.97], [8.19, 5.14, 12.27], [3.19, 1.87, 10.04], [0.08, 10.78, 9.56]], "S": [[13.45, 6.46, 11.82], [7.4, 13.38, 12.28], [2.08, 12.1, 1.52], [9.96, 1.49, 8.04], [12.39, 13.33, 2.98], [13.78, 12.84, 12.14], [12.64, 4.86, 3.88], [1.71, 0.46, 4.55], [3.99, 1.21, 1.59], [10.99, 0.11, 13.6], [2.88, 5.06, 10.98], [6.67, 5.47, 0.11], [1.12, 1.96, 10.94], [12.91, 8.66, 1.61], [1.65, 3.34, 0.1], [11.33, 9.62, 12.54], [1.05, 9.68, 13.04], [10.91, 12.53, 9.96], [12.31, 10.24, 4.54], [3.85, 4.85, 2.1], [8.22, 13.58, 1.92], [9.84, 10.74, 6.84], [12.6, 2.5, 1.87], [4.07, 10.21, 3.92], [6.77, 9.64, 7.56], [2.46, 6.73, 13.72], [0.56, 2.45, 7.76], [7.82, 13.28, 6.29], [4.36, 12.35, 6.58], [11.51, 4.43, 7.24], [4.1, 9.48, 9.92], [4.5, 11.29, 12.63], [2.8, 13.53, 9.4]], "Se": [[8.47, 2.83, 12.91], [7.7, 10.53, 3.93], [10.51, 6.61, 9.89], [5.33, 1.52, 4.95], [3.15, 3.74, 5.59], [6.5, 8.38, 12.52], [1.39, 9.33, 6.35], [10.12, 7.45, 3.59], [6.81, 4.54, 10.37], [6.2, 0.91, 9.05], [5.01, 6.47, 8.07], [5.77, 7.81, 2.38], [1.73, 6.89, 3.86], [11.97, 2.92, 10.62], [8.28, 5.78, 7.18], [1.28, 6.1, 7.44], [10.98, 5.78, 0.67], [10.05, 1.83, 4.48], [12.67, 13.12, 6.54], [4.4, 1.64, 12.12], [7.47, 3.11, 2.73]]}}, "density": {"method": "The volume that VASP's r²SCAN+rVV10 gave after the learned potential's quench.", "known_error": "It was about 4% under the measured density in 32 chalcogenide glasses and films.", "g_per_cm3": 3.78}, "thermal_conductivity": {"method": "Calculated by the harmonic theory of Allen and Feldman, in r²SCAN+rVV10 without spin, by our plane-wave PAW DFT code. That relaxed the cell's atoms again at its volume, to 0.003 eV/Å, and found its force constants by perturbation theory, at 300 eV and Γ. They were interpolated to 4×4×4 wavevectors, with the long-ranged forces of the Born charges. A mode's diffusivity sums its couplings to the others by the heat flux, and we gave that sum's delta function a Gaussian's standard deviation of 0.51 meV, which is four spacings of the lower half of the modes. The modes have Bose–Einstein statistics, and the structure is frozen at every temperature. Anharmonicity, the long free paths of sound waves, any electrons' heat and a film's interfaces are left out.", "known_error": "It usually reads low, and it failed its check on changes. For about 35 chalcogenide glasses and films at room temperature, it gave a median of about 0.75 of the measured value, and 0.6 to 1.15 for eight in ten. Most bulk selenides read about 0.7, as did Ge₂Sb₂Te₅, the best-measured film, while one laboratory's films and two Te-rich glasses mostly read high. It followed the changes among bulk Ge–Ga–Se glasses, but among like tellurides it did worse than assuming none. Other temperatures are unchecked, and many such glasses soften or crystallise below 600 K.", "at_300_k_w_per_m_k": 0.161, "along_x_y_and_z_at_300_k_w_per_m_k": [0.166, 0.169, 0.146], "by_temperature_w_per_m_k": {"100 K": 0.141, "150 K": 0.151, "200 K": 0.156, "250 K": 0.159, "300 K": 0.161, "400 K": 0.162, "500 K": 0.163, "600 K": 0.163}}, "dielectric_response": {"method": "Perturbation theory in r²SCAN+rVV10 by our DFT code, on one shifted k-point, with the ions' part from the harmonic modes at Γ. One soft mode can dominate that part in a cell.", "known_error": "These weren't checked against measurements, and defect levels in a quenched cell's gap can inflate them. In 99 chalcogenide cells the electronic constant was a median 6% above that of a method in VASP, and the static one 9%.", "electronic_dielectric_constant": 7.37, "static_dielectric_constant": 10.9, "mean_born_charges_e": {"As": 1.62, "S": -1.41, "Se": -1.17}}, "run_times": ["r²SCAN+rVV10 relaxation, perturbation theory with a field and Allen–Feldman sums in our DFT code (98 atoms): 801 s on 16 vCPUs (AMD EPYC)."]}